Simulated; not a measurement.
{"formula": "LaCrSb3", "space_group": "Pbcm", "property": "magnetic moments under pressure", "method": {"name": "r²SCAN+rVV10, from cells of slightly less and more volume with the shape and atoms relaxed, at 0 K", "program": "dft", "known_error": "In our tests of r²SCAN on three strongly magnetic metals, the net moment's fall with pressure was within 12% of the measured one in two of them, but three times too small in YFe₂, and in 29 crystals whose d ln m/d ln V was 1 or more, another meta-GGA found no magnetic order in half, and typically differed by a factor of two in the rest."}, "notes": ["The values leave out spin–orbit coupling.", "The remaining notes are on the crystal's structure and ground state.", "r²SCAN puts the magnetic metals Cr, Fe and Co too low in energy beside many of their compounds, so one that has been made can seem unstable, most of all where that element is among its competing phases.", "r²SCAN+rVV10 can give a metal moments that are too large, or that the real one lacks, and can choose the wrong order."], "caution": "The crystal's structure or ground state is in some doubt; see the notes after the results.", "values": {"log_moment_slope_with_log_volume": 0.72, "hydrostatic_bulk_modulus_GPa": 66.4}, "measured": ["The measured bulk modulus is 79.8 GPa, at 300 K, by x-ray diffraction under pressure, on a powder (Brubaker et al., arXiv:2005.11356, 2020).", "A bulk modulus that is fitted to volumes under pressure depends on how fast the fit lets it rise with pressure, and can be off by several per cent. At room temperature it also tends to lie below its value at 0 K.", "Measured: bulk modulus 79.8 GPa (orthorhombic Pbcm, 300 K, synchrotron powder XRD in diamond anvil cell)."], "structure": {"cell": {"a": 13.405, "b": 6.248, "c": 6.183}, "sites": [["La", "4d", 0.1904, 0.004, 0.25], ["Cr", "4c", 0.5901, 0.25, 0], ["Sb", "4c", 0.9987, 0.25, 0], ["Sb", "4d", 0.2814, 0.5006, 0.25], ["Sb", "4d", 0.4356, 0.1083, 0.25]], "relaxed_in": "r²SCAN+rVV10", "starting_structure": "a calculated one from the Materials Project"}, "ground_state": {"method": "r²SCAN+rVV10", "program": "dft", "energy_above_hull_meV_per_atom": 25, "magnetic_order": "antiferromagnetic"}, "notes_on_the_results": {"notes": ["With 2% less and more volume (steps of 0.02 in ln V), and the shape and atoms relaxed, in the same magnetic order, the pressure changes by +1.39 and −1.27 GPa, which is a bulk modulus of 66.4 GPa. Each 1% of volume changes a by 0.35%, b by 0.31% and c by 0.34%.", "The integral of the spin density's size, which is 0.79 μB per atom, changes by −1.44% when squeezed and by +1.42% when stretched, so d ln m/d ln V is 0.72.", "The remaining notes are on the crystal's structure and ground state.", "In its magnetic order, a distortion shifts atoms by up to 0.08 Å, which is averaged out in the structure that is given."]}, "run_times": {"this_property": ["r²SCAN+rVV10 relaxation in a fixed cell, 6 runs (40 atoms, 80 k-points, spin-polarised): from 3.8 min (4 steps) to 5.5 min (5 steps) on 16 vCPUs (AMD EPYC), summing to 26 min."]}}